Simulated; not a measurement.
{"formula": "CsTmZnTe3", "space_group": "Cmcm", "property": "the gap and the moments in a hybrid functional", "method": {"name": "a hybrid functional, starting from the crystal as relaxed in r²SCAN+rVV10", "program": "dft", "settings": {"hybrid": "r2SCAN0"}, "run_in": "r²SCAN0", "as_run": ["The DFT code calculated the crystal as relaxed in r²SCAN+rVV10, with no atom moved, in r²SCAN0, which has 25% exact exchange at every range, with the rest of exchange and correlation from r²SCAN."], "in_general": "Bands and any moments are made self-consistent in the hybrid from the ground state's magnetic order, with atoms held and without spin–orbit coupling. The less a crystal screens, the more exact exchange it needs. In our tests against 125 nonmagnetic solids' measured gaps, HSE06 was mostly nearer where PBE0 gave under 5 eV, which averaged 0.5 too wide. PBE0 was nearer above. Beyond 6.5 eV both fell short. The DFT code gives the levels and the moments, and our own scripts find the band edges among them.", "caveats": ["The 4f electrons of Tm are held in the core, so these bands lack their levels, some of which may really lie inside a gap.", "Spin–orbit coupling, which is left out, may narrow this gap. In our tests on 257 tellurides, pooled over methods from PBE and r²SCAN to hybrids and G₀W₀, it took 0.2 eV off the gap in the median, and up to 0.6.", "Our PAW files hold the 4f electrons of Tm in the core, as those of a trivalent ion, so its 4f moments and levels are left out unless a method treats that shell by name."]}, "notes": ["The DFT code calculated the crystal as relaxed in r²SCAN+rVV10, with no atom moved, in r²SCAN0, which has 25% exact exchange at every range, with the rest of exchange and correlation from r²SCAN.", "The 4f electrons of Tm are held in the core, so these bands lack their levels, some of which may really lie inside a gap."], "values": {"band_gap_by_r²SCAN0_in_eV": 2.98}, "structure": {"cell": {"a": 4.346, "b": 16.742, "c": 11.509}, "sites": [["Cs", "4c", 0, 0.2549, 0.25], ["Tm", "4a", 0, 0, 0], ["Zn", "4c", 0, 0.5401, 0.25], ["Te", "4c", 0, 0.9419, 0.25], ["Te", "8f", 0, 0.3784, 0.5547]], "relaxed_in": "r²SCAN+rVV10", "starting_structure": "a measured one from the Crystallography Open Database"}, "notes_on_the_results": {"notes": ["Band gap (r²SCAN0): 2.98 eV, indirect, from Γ to the zone-boundary point k = (0, 1, 0). The least direct gap is 3.01 eV, at Γ. Spin–orbit coupling, which is left out, may narrow this gap. In our tests on 257 tellurides, pooled over methods from PBE and r²SCAN to hybrids and G₀W₀, it took 0.2 eV off the gap in the median, and up to 0.6. r²SCAN+rVV10's own gap is 1.72 eV, and direct. Here k is in the reciprocal axes of the conventional cell."]}, "run_times": {"this_calculation": ["r²SCAN0 single point with band energies (12 atoms, 24 k-points, bands at 3 k-points): 1.9 min on 16 vCPUs (AMD EPYC)."]}}